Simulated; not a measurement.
{"material": "amorphous SiO₂/largely crystalline HfO₂ with an oxide layer of 75% Sr and 25% Sn", "family": "dipole layers between amorphous silica and largely crystalline hafnia", "design": {"dopant": "Sr", "codopant": "Sn", "share": 25}, "added_cations_1e14_per_cm2": {"Sn": 1.81, "Sr": 5.44}, "method": "Learned potentials made this structure. NEP89 quenched the two films, and PET-MAD relaxed them, and then, with every mass set to 25 u, melted the middle of the stack at 5000 K, held it at 3200 K for 4.5 ps, cooled it to 1400 K in 9 ps and then to 100 K, and relaxed it. r²SCAN at 500 eV (PAW, Γ point, dipole correction) then relaxed it for up to 12 steps, towards 0.12 eV/Å. Atoms tagged 0 stayed where the potentials put them, and those tagged 2 moved as one body. The undoped stacks' and crystalline oxides' values were calculated beforehand in the DFT code, with the same PAW files. A threshold shift is the vacuum step of a blank, which is the same stack with a layer of HfO₂, less this stack's.", "check_against_measurements": "This method missed its check: for six elements, differences between mean shifts were 0.32 V off, where 0.25 was allowed and predicting no change gives 0.44. That supports a large change's direction, and not its size. The other quantities are unchecked. No measured shift was compared for Sn. Measured with Sr alone, in other stacks: the most negative of five caps of unknown dose (Kirsch et al., Applied Physics Letters, 2008), whose shifts were 0.25 to 0.6 V in size (Sivasubramani et al., VLSI Symposium 2007).", "limits": "There is no silicon channel, gate metal or fixed charge, and the layer was put at the interface by hand. The potentials have no explicit long-range electrostatics. PET-MAD's energies favour large dipoles more than r²SCAN's do, so it probably exaggerates differences between layers. The slab's free faces can set its gap. The melt's height is fixed by an assumed volume for each oxide, which the added thickness mostly repeats.", "note": "This is one small glass. Its step scatters from glass to glass by 0.6 to 1.2 V, depending on the layer, so only the mean of many is a prediction. A state's shares are as the DFT code divides it among the atoms, and another division would give other shares.", "zero_of_the_shifts": "The blank only adds HfO₂ to HfO₂, which should shift nothing, yet its vacuum step lies 0.26 ± 0.05 V from that of the stack with no layer, for an unknown cause. So the zero of these shifts is unsure by about that much, and those from the blank were mostly more negative than the measured ones.", "threshold_shift_of_all_cells_V": {"mean": -0.89, "standard_error": 0.088, "cells": 121, "mean_from_the_stack_with_no_layer": -0.623}, "r2SCAN": {"vacuum_step_hafnia_less_silica_eV": 0.275, "slab_gap_eV": 2.666, "highest_filled_state_shares": {"Si": 0.01, "O": 0.94, "Hf": 0.03, "Sr": 0.01, "Sn": 0.0}, "lowest_empty_state_shares": {"Si": 0.09, "O": 0.62, "Hf": 0.01, "Sr": 0.06, "Sn": 0.22}, "threshold_shift_V": -1.126, "largest_force_left_eV_per_angstrom": 0.112, "dopants": {"Sn": {"effective_coordination_number": 5.19, "oxygen_bond_angstrom": 2.044, "share_of_its_oxygens_on_Si": 0.73, "share_of_its_oxygens_on_Hf": 0.27}, "Sr": {"effective_coordination_number": 5.16, "oxygen_bond_angstrom": 2.528, "share_of_its_oxygens_on_Si": 0.71, "share_of_its_oxygens_on_Hf": 0.42}}, "Si_O_Si_bridges": 38, "oxygens_on_one_Si": 20, "O_O_bonds": 0}, "structure_from_the_learned_potentials": {"cell_angstrom": [10.5, 10.5, 29.0], "elements": "Si O Si O O O O O O Si O O O O Si Si O Si O Si O O O O Si O Si Si O O Si O O Si Si Si O O O Si O Si O O O Si Si Si Si O O O O O O O O O O O Si Si O O Si O O Si O O O O O O O Hf Hf O O Hf O O O Hf O O Hf O Hf O O Hf O Hf O O Hf Hf O O Hf O O Hf O O O O Hf Hf Hf O O O O O Hf O Hf O O O O O O O O Hf Hf O O O Hf Hf Hf O O O O O O Hf Hf O O O Sr Sn Sr Sr Sn O O O Sr O Sr Sr O O O O", "tags": "000101000011010100011110011110011111011001010010000110010001110111100011112121111121212121212111112212112121222211122122222112111221221212221222111111111111111111", "positions_angstrom": [[9.522, 5.212, 6.542], [1.116, 10.161, 7.752], [8.882, 2.516, 6.535], [3.528, 6.334, 17.875], [2.77, 6.05, 5.71], [9.846, 9.85, 9.968], [8.828, 3.955, 5.758], [6.67, 3.954, 9.108], [2.35, 8.626, 5.827], [1.227, 9.735, 6.163], [9.864, 2.269, 14.996], [7.373, 4.341, 13.819], [7.623, 1.512, 6.268], [4.434, 8.43, 10.109], [9.323, 7.994, 6.482], [3.201, 4.463, 9.31], [2.025, 3.406, 5.447], [4.542, 7.228, 8.993], [2.175, 1.933, 7.498], [3.59, 9.732, 10.702], [4.719, 0.041, 11.592], [0.694, 1.865, 9.572], [0.117, 9.127, 12.892], [5.944, 7.46, 8.174], [6.15, 8.318, 6.794], [4.732, 4.582, 13.001], [0.016, 2.746, 16.408], [9.895, 8.205, 9.565], [2.83, 0.212, 9.638], [8.635, 5.38, 7.91], [1.447, 2.0, 6.04], [7.29, 10.237, 11.04], [6.939, 1.147, 13.153], [6.964, 5.364, 15.118], [1.1, 8.156, 12.078], [0.415, 3.29, 10.398], [1.71, 0.561, 5.32], [4.168, 3.186, 9.606], [5.378, 4.925, 15.572], [3.375, 7.465, 6.278], [9.518, 6.581, 5.699], [6.224, 10.384, 12.319], [7.717, 8.217, 6.374], [4.109, 5.817, 9.732], [3.365, 7.484, 7.903], [2.111, 4.739, 6.423], [3.196, 7.474, 16.641], [8.258, 4.146, 8.885], [6.875, 0.624, 7.434], [3.033, 4.495, 7.719], [9.944, 7.774, 7.988], [1.183, 1.808, 17.0], [0.363, 2.956, 11.967], [5.924, 9.937, 6.886], [8.842, 2.826, 8.133], [8.248, 8.114, 9.824], [4.935, 7.755, 5.823], [0.576, 4.932, 6.922], [10.242, 9.147, 5.793], [2.528, 9.01, 11.714], [8.201, 9.77, 9.793], [5.706, 2.712, 9.508], [5.98, 1.523, 8.426], [0.475, 7.603, 10.602], [4.404, 4.046, 14.551], [9.434, 4.076, 10.093], [6.197, 2.369, 11.0], [1.67, 0.915, 8.65], [10.326, 1.927, 6.163], [8.086, 10.448, 8.279], [1.752, 4.266, 10.044], [5.15, 2.559, 14.506], [6.607, 6.018, 18.138], [8.072, 9.701, 15.908], [1.372, 4.503, 23.676], [1.271, 10.241, 17.917], [8.377, 5.948, 22.146], [1.474, 9.87, 16.018], [6.022, 9.162, 13.372], [10.15, 7.464, 19.445], [0.665, 4.248, 16.275], [1.349, 1.054, 19.97], [6.62, 2.112, 21.67], [10.016, 2.162, 19.509], [1.366, 2.06, 23.613], [3.26, 8.748, 17.699], [3.121, 3.355, 23.252], [1.542, 6.217, 19.83], [6.622, 3.362, 23.256], [1.151, 3.534, 19.281], [4.875, 9.754, 23.672], [2.96, 2.355, 19.455], [10.119, 7.355, 21.655], [3.114, 7.643, 19.601], [8.315, 0.929, 20.063], [4.885, 8.707, 19.737], [6.6, 7.469, 19.533], [4.951, 10.163, 18.259], [6.625, 10.082, 21.859], [8.378, 9.76, 23.67], [6.647, 2.196, 19.594], [3.125, 4.826, 21.86], [9.345, 2.972, 17.568], [8.341, 9.847, 18.035], [10.122, 10.081, 21.849], [6.51, 3.47, 17.943], [3.12, 2.105, 21.664], [10.105, 5.857, 18.157], [4.875, 0.697, 22.15], [10.125, 8.609, 23.238], [1.373, 0.694, 22.138], [10.114, 2.109, 21.658], [3.226, 0.811, 18.091], [8.368, 3.464, 19.798], [8.358, 6.173, 19.99], [8.373, 2.067, 23.622], [4.875, 5.945, 22.149], [8.067, 4.921, 16.176], [3.127, 8.608, 23.242], [6.635, 7.36, 21.664], [3.129, 7.354, 21.66], [3.127, 10.078, 21.852], [4.869, 4.506, 23.68], [1.401, 8.754, 19.526], [6.744, 0.776, 18.056], [1.375, 7.312, 23.608], [4.964, 0.892, 19.975], [1.553, 5.074, 17.904], [8.304, 4.815, 18.262], [8.385, 7.316, 23.621], [6.624, 4.833, 21.867], [5.119, 10.353, 16.119], [8.373, 0.701, 22.144], [1.374, 5.94, 22.142], [4.966, 4.763, 18.445], [4.868, 2.063, 23.626], [1.761, 6.821, 16.296], [4.88, 7.313, 23.619], [8.374, 4.51, 23.677], [10.124, 4.827, 21.856], [4.854, 6.142, 20.036], [6.63, 8.61, 23.248], [10.121, 3.356, 23.248], [1.376, 9.754, 23.663], [4.812, 3.396, 19.874], [8.322, 8.628, 19.623], [4.164, 7.175, 13.051], [6.201, 3.076, 12.814], [3.102, 1.228, 15.608], [7.316, 2.01, 15.951], [6.255, 8.791, 15.526], [9.918, 0.56, 18.204], [10.052, 8.613, 17.736], [2.879, 3.852, 14.822], [0.852, 4.574, 13.816], [6.928, 6.956, 14.8], [10.427, 8.246, 15.348], [9.794, 0.917, 12.934], [3.242, 3.782, 17.894], [4.281, 7.69, 15.459], [6.455, 8.643, 17.72], [1.611, 6.888, 12.946]]}, "structure_after_r2SCAN": {"cell_angstrom": [10.5, 10.5, 29.0], "elements": "Si O Si O O O O O O Si O O O O Si Si O Si O Si O O O O Si O Si Si O O Si O O Si Si Si O O O Si O Si O O O Si Si Si Si O O O O O O O O O O O Si Si O O Si O O Si O O O O O O O Hf Hf O O Hf O O O Hf O O Hf O Hf O O Hf O Hf O O Hf Hf O O Hf O O Hf O O O O Hf Hf Hf O O O O O Hf O Hf O O O O O O O O Hf Hf O O O Hf Hf Hf O O O O O O Hf Hf O O O Sr Sn Sr Sr Sn O O O Sr O Sr Sr O O O O", "tags": "000101000011010100011110011110011111011001010010000110010001110111100011112121111121212121212111112212112121222211122122222112111221221212221222111111111111111111", "positions_angstrom": [[9.522, 5.212, 6.542], [1.116, 10.161, 7.752], [8.882, 2.516, 6.535], [3.119, 5.76, 17.387], [2.77, 6.05, 5.71], [9.775, 9.785, 10.008], [8.828, 3.955, 5.758], [6.67, 3.954, 9.108], [2.35, 8.626, 5.827], [1.227, 9.735, 6.163], [9.508, 1.697, 14.68], [7.204, 4.084, 13.51], [7.623, 1.512, 6.268], [4.393, 8.416, 10.102], [9.323, 7.994, 6.482], [3.206, 4.444, 9.315], [2.025, 3.406, 5.447], [4.542, 7.228, 8.993], [2.175, 1.933, 7.498], [3.523, 9.72, 10.669], [4.621, 0.044, 11.554], [0.665, 1.84, 9.548], [-0.002, 8.813, 12.712], [5.944, 7.46, 8.174], [6.15, 8.318, 6.794], [4.535, 4.186, 12.776], [-0.289, 2.241, 16.024], [9.876, 8.151, 9.558], [2.848, 0.231, 9.583], [8.635, 5.38, 7.91], [1.447, 2.0, 6.04], [7.122, 10.072, 10.885], [6.838, 0.846, 13.045], [6.769, 5.018, 14.834], [1.126, 7.999, 11.932], [0.41, 3.273, 10.388], [1.71, 0.561, 5.32], [4.19, 3.184, 9.613], [5.211, 4.522, 15.323], [3.375, 7.465, 6.278], [9.518, 6.581, 5.699], [6.104, 10.14, 12.2], [7.717, 8.217, 6.374], [4.117, 5.811, 9.732], [3.365, 7.484, 7.903], [2.111, 4.739, 6.423], [2.849, 6.954, 16.17], [8.258, 4.146, 8.885], [6.875, 0.624, 7.434], [3.033, 4.495, 7.719], [9.944, 7.774, 7.988], [0.891, 1.331, 16.629], [0.354, 2.884, 11.928], [5.924, 9.937, 6.886], [8.842, 2.826, 8.133], [8.23, 8.017, 9.764], [4.935, 7.755, 5.823], [0.576, 4.932, 6.922], [10.242, 9.147, 5.793], [2.391, 9.068, 11.609], [8.142, 9.666, 9.738], [5.72, 2.701, 9.488], [5.98, 1.523, 8.426], [0.527, 7.493, 10.433], [4.196, 3.67, 14.328], [9.446, 4.081, 10.07], [6.319, 2.226, 10.881], [1.67, 0.915, 8.65], [10.326, 1.927, 6.163], [8.086, 10.448, 8.279], [1.757, 4.234, 10.024], [4.919, 2.169, 14.286], [6.287, 5.489, 17.733], [7.762, 9.276, 15.614], [1.048, 3.906, 23.237], [0.958, 9.714, 17.534], [8.053, 5.351, 21.707], [1.163, 9.409, 15.635], [5.877, 8.818, 13.08], [9.845, 6.913, 19.049], [0.358, 3.735, 15.893], [1.039, 0.482, 19.522], [6.296, 1.515, 21.231], [9.714, 1.627, 19.088], [1.041, 1.463, 23.174], [2.925, 8.187, 17.278], [2.796, 2.758, 22.814], [1.242, 5.641, 19.427], [6.298, 2.765, 22.818], [0.852, 2.976, 18.917], [4.551, 9.157, 23.234], [2.692, 1.767, 19.055], [9.794, 6.758, 21.216], [2.798, 7.063, 19.167], [8.006, 0.312, 19.595], [4.548, 8.15, 19.335], [6.268, 6.915, 19.128], [4.603, 9.613, 17.872], [6.301, 9.485, 21.42], [8.053, 9.163, 23.232], [6.326, 1.68, 19.171], [2.801, 4.229, 21.422], [9.043, 2.484, 17.179], [8.027, 9.37, 17.807], [9.797, 9.484, 21.41], [6.245, 2.953, 17.503], [2.795, 1.508, 21.226], [9.832, 5.313, 17.791], [4.551, 0.1, 21.712], [9.8, 8.012, 22.8], [1.048, 0.097, 21.699], [9.789, 1.512, 21.22], [2.909, 0.261, 17.661], [8.05, 2.882, 19.41], [8.034, 5.599, 19.566], [8.049, 1.47, 23.183], [4.551, 5.348, 21.71], [7.931, 4.689, 15.851], [2.802, 8.01, 22.804], [6.311, 6.763, 21.225], [2.804, 6.757, 21.221], [2.802, 9.481, 21.413], [4.545, 3.909, 23.242], [1.095, 8.182, 19.12], [6.382, 0.238, 17.695], [1.05, 6.715, 23.169], [4.582, 0.357, 19.552], [1.245, 4.466, 17.572], [8.005, 4.297, 17.887], [8.06, 6.719, 23.182], [6.3, 4.236, 21.428], [4.801, 9.872, 15.741], [8.048, 0.104, 21.705], [1.05, 5.343, 21.703], [4.663, 4.218, 17.982], [4.543, 1.466, 23.187], [1.431, 6.369, 15.68], [4.556, 6.716, 23.18], [8.05, 3.914, 23.238], [9.799, 4.23, 21.418], [4.502, 5.576, 19.573], [6.306, 8.013, 22.81], [9.796, 2.759, 22.81], [1.051, 9.157, 23.224], [4.546, 2.852, 19.43], [7.996, 8.05, 19.288], [4.248, 6.76, 12.704], [6.05, 2.74, 12.705], [2.802, 0.775, 15.241], [7.082, 1.335, 15.623], [5.982, 8.339, 15.236], [9.61, 0.069, 17.745], [9.715, 8.117, 17.398], [2.683, 3.501, 14.634], [0.844, 4.618, 13.722], [6.642, 6.581, 14.405], [9.979, 7.922, 15.018], [9.754, 0.686, 12.593], [2.943, 3.191, 17.511], [4.036, 7.187, 15.086], [6.152, 8.123, 17.354], [1.772, 6.71, 12.615]]}, "run_times": ["melt and quench of 2 cells with the learned potential PET-MAD, 64 runs (162 atoms): 2,131 to 4,715 s each on 4 vCPUs (AMD EPYC, Intel Xeon).", "r²SCAN relaxation, 127 runs (162 atoms): 116 to 2,075 s each on 16 vCPUs (AMD EPYC, Intel Xeon).", "HSE06 single point, 3 runs (162 atoms): 518 to 958 s each on 16 vCPUs (AMD EPYC)."]}